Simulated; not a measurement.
{"formula": "Ba2NiTe4O10Cl2", "space_group": "P-1", "property": "magnetic ordering temperature, exchange couplings and magnons", "method": {"name": "r²SCAN+U (U = 2.4 eV on Ni) fit to collinear orders' energies, with a classical Monte Carlo", "program": "The DFT code and UppASD 6.0.2", "known_error": "On oxides and fluorides with a U it was mostly too low, and came within a quarter of the measured ordering temperature for 7 of 9 in our first test but only 1 of 11 in a second, where it gave 0.1 to 2 times the measured one, and it was far too high for a ferromagnetic iodide."}, "notes": ["The couplings are from the energies of collinear orders, with the relaxed crystal held. 14 runs were made, in cells of up to 38 atoms. The k-meshes have 12 to 18 points.", "The Curie–Weiss temperature is much rougher than an ordering temperature, and can have the wrong sign where couplings compete.", "A coupling's neighbours are the number of such pairs that an atom of its first site has, on average.", "With the same couplings, quantum spins S would have mean-field and Curie–Weiss temperatures (S + 1)/S times as large as these classical ones.", "With a U the couplings and magnons may still be too strong. Classical spins order too low, which can hide that in the temperature.", "The values leave out spin–orbit coupling.", "The remaining notes are on the crystal's structure and ground state.", "In our tests on oxides of divalent Mn or Ni, the gap in r²SCAN with a U was mostly too narrow, by up to 1.8 eV.", "r²SCAN+U can choose the wrong magnetic order, or give one to a crystal that really has none."], "caution": "Some of these results are doubtful; see the notes after them.", "structure": {"cell": {"a": 5.531, "b": 7.846, "c": 8.992, "alpha": 92.51, "beta": 101.71, "gamma": 111.06}, "sites": [["Ba", "2i", 0.2875, 0.1661, 0.3883], ["Ni", "1a", 0, 0, 0], ["Te", "2i", 0.0478, 0.6267, 0.362], ["Te", "2i", 0.4725, 0.8129, 0.1024], ["Cl", "2i", 0.1449, 0.3323, 0.0897], ["O", "2i", 0.1352, 0.8373, 0.4951], ["O", "2i", 0.1621, 0.0725, 0.8154], ["O", "2i", 0.2363, 0.5104, 0.4963], ["O", "2i", 0.3759, 0.0221, 0.1144], ["O", "2i", 0.4032, 0.7569, 0.3037]], "relaxed_in": "r²SCAN+U (U = 2.4 eV on Ni)", "starting_structure": "a calculated one from the Open Quantum Materials Database"}, "values": {"neel_temperature_K": 0.84, "mean_field_temperature_K": 2.4, "curie_weiss_temperature_K": -1.9, "model_keeps_the_order": true, "magnon_bandwidth_meV": 0.69, "fastest_magnon_speed_km_per_s": 0.46, "mean_spins_with_what_they_induce_μB": {"Ni": 2.0}, "chief_couplings": [{"pair": "Ni–Ni", "distance_Å": 5.53, "neighbours": 2, "spins": "opposed", "J_meV": -0.26}, {"pair": "Ni–Ni", "distance_Å": 7.81, "neighbours": 2, "spins": "parallel", "J_meV": 0.03}, {"pair": "Ni–Ni", "distance_Å": 7.85, "neighbours": 2, "spins": "opposed", "J_meV": -0.02}]}, "ground_state": {"method": "r²SCAN+U", "program": "dft", "energy_above_hull_meV_per_atom": 0, "magnetic_order": "antiferromagnetic"}, "notes_on_the_results": {"notes": ["They are fitted to E = −Σ J e·e over pairs of unit vectors, so a positive J favours parallel spins. There are 4 couplings, out to 9.0 Å, which take in those of longer bonds. Of the couplings, 1 is too small to tell from none, and taken as none. The fit misses the energies by 0.01 meV per spin, where those energies span 0.59 meV per spin.", "All of one atom's couplings add up to: Ni +0.63 meV. In such a sum each counts as positive where it favours this order. In the model, parallel spins lie 0.56 meV per spin above this order, with the structure held.", "In the model this order is stable against every small turn, so no spiral, canting or other order lies lower.", "In one direction its order has next to no stiffness, since its layers or chains are hardly coupled or since couplings cancel, and a lone layer or chain of such spins never quite orders. So the Monte Carlo's figure is only an estimate: the temperature at which the order spreads across the finite sample that was simulated, or across one of its layers. Whether and where the real crystal orders would depend on its anisotropy and on quantum fluctuations, which are left out.", "The magnons are from linear spin-wave theory without anisotropy. The long waves' speed in the slowest direction couldn't be settled."]}, "run_times": {"this_property": ["r²SCAN+U single point, 14 runs (38 atoms, spin-polarised): from 17 s (12 k-points) to 35 s (16 k-points) on 16 vCPUs (AMD EPYC), summing to 4.9 min.", "UppASD, classical Heisenberg Monte Carlo temperature scan with the model's ground state and spin waves (2 spins and 6 couplings per cell, supercells of some thousands of spins): 22 s on 16 vCPUs (AMD EPYC).", "Together these used 84 vCPU-minutes."]}}